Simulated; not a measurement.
{"formula": "ZnGaPS", "space_group": "R3m", "property": "second-order optical susceptibility", "method": {"name": "r²SCAN perturbation theory to third order, for the electrons at low frequency with the ions held", "program": "The DFT code, with our own scripts for the figures over directions", "known_error": "In our tests on 17 crystals with gaps over 1.5 eV in r²SCAN, a main entry was typically 15% from the one measured with infrared light and at worst 3 times it, in NaNO₂, and small entries were far rougher."}, "notes": ["The response has local fields but no excitons, and keeps r²SCAN's own gap, which is about 2.3 eV on its k-mesh, though a mesh can miss the band edges.", "d is half of χ⁽²⁾, in Voigt's notation with x along a and z along c. Symmetry, and Kleinman's at low frequency, gives the entries that aren't listed, and all change sign in the inverted crystal.", "A powder's d is Kurtz and Perry's root mean square over orientations, which ignores phase matching. The largest d is a size, without its sign.", "The remaining notes are on the crystal's structure and ground state.", "The gap in r²SCAN is typically 20 to 30% too narrow, by our tests."], "structure": {"cell": {"a": 3.834, "c": 18.836}, "sites": [["Zn", "3a", 0, 0, 0], ["Ga", "3a", 0, 0, 0.4972], ["P", "3a", 0, 0, 0.1242], ["S", "3a", 0, 0, 0.6218]], "relaxed_in": "r²SCAN", "starting_structure": "a calculated one from the Materials Project"}, "values": {"powder_d_pm_per_V": 19.2, "largest_d_with_pump_and_harmonic_polarised_alike_pm_per_V": 28.2, "light_polarised_for_that_d": "along c", "d_pm_per_V": {"d33": 28.2, "d22": -18.4, "d31": -12.5}, "refractive_indices_for_light_polarised": {"across c": 2.711, "along c": 2.653}, "miller_ratio_pm_per_V": 0.079}, "ground_state": {"method": "r²SCAN", "program": "dft", "energy_above_hull_meV_per_atom": 25, "magnetic_order": "none"}, "notes_on_the_results": {"notes": ["Miller's ratio is the powder's d over the cube of the mean linear susceptibility. The run bounds its own numerical error at 0.02 pm/V in an entry of d."]}, "run_times": {"this_property": ["r²SCAN DFPT Raman tensors and χ⁽²⁾ with their ground state (4 atoms, 6×6×6 k-mesh, 12×12×12 k-mesh for the density and further k-points of its own for the field's response): 69 s on 16 vCPUs (AMD EPYC)."]}}